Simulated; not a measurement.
{"formula": "Sc4CoRh2", "space_group": "R-3m", "property": "magnetocrystalline anisotropy and orbital moments", "method": {"name": "r²SCAN with spin–orbit coupling, in the projected form, by second variation, summed by tetrahedra", "program": "dft", "known_error": "On 20 ferromagnetic metals in our tests, given their measured structures and orders, it had the measured easy direction for 16 and the anisotropy constant within a factor of two for 10, but another order can reverse its sign. r²SCAN has no unique form for spins that can tilt. On 60 random magnets with small cells, in the DFT code but with smearing, older PAW data and coarser k-meshes, the spin–orbit part in its multicollinear form, which we trust less, differed from the projected form's by a median of 21%, and had the other sign for 6. In the projected form, second variation came within 10% of self-consistent runs for 56 of the 58 of those that had both."}, "notes": ["The anisotropy is for 0 K, and includes the dipolar energy. We haven't tested the orbital moments against measurements.", "An element's sites are numbered as they come in the structure.", "The remaining notes are on the crystal's structure and ground state.", "r²SCAN puts the magnetic metals Cr, Fe and Co too low in energy beside many of their compounds, so one that has been made can seem unstable, most of all where that element is among its competing phases.", "r²SCAN can give a metal moments that are too large, or that the real one lacks, and can choose the wrong order."], "caution": "The crystal's structure or ground state is in some doubt; see the notes after the results.", "values": {"anisotropy_constant_MJ_per_m3": 0.11, "anisotropy_energy_meV_per_magnetic_atom": 0.088, "easy_axis": "a", "hard_axis": "[0.50 1 −0.12]", "direction_is_clear_of_the_k_point_error": true, "orbital_moments_μB": {"spins along a": {"Sc1": -0.002, "Co": 0.048, "Rh": 0.004}, "spins along [0.50 1 0.27]": {"Sc1": -0.003, "Co": 0.048, "Rh": 0.004}}}, "structure": {"cell": {"a": 4.497, "c": 21.92}, "sites": [["Sc", "6c", 0, 0, 0.1252], ["Sc", "6c", 0, 0, 0.3761], ["Co", "3a", 0, 0, 0], ["Rh", "6c", 0, 0, 0.2523]], "relaxed_in": "r²SCAN", "starting_structure": "a calculated one from the Alexandria database"}, "ground_state": {"method": "r²SCAN", "program": "dft", "energy_above_hull_meV_per_atom": 74, "magnetic_order": "antiferromagnetic"}, "notes_on_the_results": {"notes": ["In the calculated order, spins are opposed in 2/3 of the Co–Co pairs at 4.50 Å. The real crystal's pattern can be another.", "Spin–orbit coupling is added to the collinear state by second variation. In r²SCAN the spin moments within atomic spheres are Co ±1.19, Rh ±0.06 μB.", "The easiest direction is a. Spins along [0.50 1 0.27] cost 0.088 meV per magnetic atom more, and along [0.50 1 −0.12], the hardest, 1.387. The barrier between the first two is K = 0.111 MJ/m³, to within about 0.036 from the k-points and how they are summed. The order has less symmetry than the crystal, and this is for the domain whose spins are reversed by the shortest step along [110] and kept by that along a.", "In meV per magnetic atom, the energy along [0.50 1 0.27] less that along a is made of +0.111 from spin–orbit coupling in second variation with smearing, −0.024 from removing the smearing and +0.002 from the dipolar fields between the atoms (without a sample's shape). Half the change in each element's spin–orbit energy is Sc −0.010, Co +0.009, Rh +0.108. That splits what two elements cause together equally between them, and would add up to the first part if second order were exact.", "Orbital moments are means over a site's atoms, projected on orthogonalised (Löwdin) atomic orbitals, in second variation, and positive where parallel to the atom's spin.", "The dipolar part is summed over the spin density of the run without spin–orbit coupling. It leaves out each atom's field on itself, taking an atom to be all the points that lie nearest to it.", "In its projected form, r²SCAN sees the spin density only along the direction that is being tested, so a tilt of the spins away from that direction has no exchange field.", "The finest k-mesh has 1,200 points. The directions' energies are summed on it by tetrahedra, which have no smearing but converge more slowly with the k-mesh. The density, the spin and orbital moments and the elements' shares have a Gaussian smearing of 0.1 eV. The PAW data and the cutoff, of 561 eV, are the defaults of the DFT code.", "The remaining notes are on the crystal's structure and ground state.", "In its magnetic order, a distortion strains the crystal by up to 0.5%, which is averaged out in the structure that is given."]}, "run_times": {"this_property": ["r²SCAN single point (14 atoms, 150 k-points, spin-polarised): 55 s on 8 vCPUs (Intel Xeon).", "NumPy and SciPy, dipolar sum over the spin density: 8 s on 8 vCPUs (Intel Xeon).", "r²SCAN single point with force-theorem magnetic anisotropy, continued from the converged state (14 atoms, 150 k-points, 1,200-point k-mesh for the non-self-consistent bands, spin-polarised): 12 min on 8 vCPUs (Intel Xeon).", "Together these used 1.7 vCPU-hours."]}}